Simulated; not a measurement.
{"formula": "Ca2RhCuSn4", "space_group": "Amm2", "property": "relaxed structure and formation energy", "method": {"name": "r²SCAN", "program": "dft", "known_error": "On alloys and other crystals with few anions or none in our tests, it missed measured formation enthalpies by 0.05 eV per atom and volumes by 1.5% on average. Its competing phases and elements may have used any of our builds. Put on one zero, their energies agreed within 0.13 meV per atom in nine of ten, but about one magnetic run in fifty ended in another state."}, "notes": ["A learned potential took the relaxation's first steps, and DFT finished it. No distortion of lower symmetry was looked for, except any that an order of spins or orbitals brings, so the crystal may be unstable against one.", "The values with spin–orbit coupling rest on a further run, with no atom moved. All the others leave it out.", "The hull is built from a list of measured and predicted phases of these elements, in the same method. Most of those were relaxed by a learned potential and then loosely by DFT, which in a few left the potential's cell as it was.", "In our tests the cohesive energies of 22 transition metals missed by 0.4 eV per atom on average, and a compound carries its elements' errors in proportion.", "The states at the Fermi level are averaged over about 0.1 eV.", "A label such as Ca1 counts that element's sites, in the structure's order.", "The formation energy is relative to fcc Ca, fcc Rh, fcc Cu and grey Sn.", "Our list of phases has no other structure of this formula, so none was compared.", "r²SCAN puts grey tin, the reference for Sn, about 0.1 eV per atom too far below white tin, the metal (against the real difference in Mehl et al., arXiv:2010.07168). So a metal's formation energy can be about 0.1 eV too high for each Sn atom, as our fit to measured intermetallics also finds, with a wide scatter. That changes its energy above the hull only where elemental Sn is a competing phase."], "structure": {"cell": {"a": 7.413, "b": 4.339, "c": 11.238}, "sites": [["Ca", "2a", 0, 0, 0], ["Ca", "2b", 0.5, 0, 0.1318], ["Rh", "2a", 0, 0, 0.2726], ["Cu", "2b", 0.5, 0, 0.8568], ["Sn", "4c", 0.2029, 0, 0.7102], ["Sn", "4c", 0.2952, 0, 0.4198]], "relaxed_in": "r²SCAN", "before_relaxation": {"source": "a calculated one from the Open Quantum Materials Database", "space_group": "Amm2", "cell": {"a": 7.546, "b": 4.356, "c": 11.234}, "sites": [["Ca", "2a", 0, 0, 0], ["Ca", "2b", 0.5, 0, 0.1311], ["Rh", "2a", 0, 0, 0.2751], ["Cu", "2b", 0.5, 0, 0.8546], ["Sn", "4c", 0.2029, 0, 0.7102], ["Sn", "4c", 0.2949, 0, 0.4219]]}}, "values": {"formation_energy_eV_per_atom": -0.53, "energy_above_hull_meV_per_atom": 27, "cohesive_energy_eV_per_atom": 3.85, "band_gap_eV": 0.0, "states_at_fermi_level_per_eV_per_atom": 0.34, "unenhanced_sommerfeld_coefficient_mJ_per_K2_per_mol_of_atoms": 0.8, "density_g_per_cm3": 6.63, "volume_Å3_per_atom": 22.59, "magnetic_order": "none", "formation_energy_with_spin_orbit_eV_per_atom": -0.529, "band_gap_with_spin_orbit_eV": 0.0, "states_at_fermi_level_with_spin_orbit_per_eV_per_atom": 0.34, "dimensions_of_bonding": 3, "is_polar": true, "nearest_neighbours_Å": {"Rh–Sn": 2.73, "Cu–Sn": 2.74, "Ca–Rh": 3.06, "Ca–Cu": 3.09}, "neighbours": {"Ca1": "3 Rh (1 at 3.06 and 2 at 3.35 Å), 10 Sn (4 at 3.21, 4 at 3.54 and 2 at 3.59 Å) and 2 Ca at 3.99 Å", "Ca2": "3 Cu (1 at 3.09 and 2 at 3.33 Å), 10 Sn (4 at 3.21, 4 at 3.56 and 2 at 3.58 Å) and 2 Ca at 3.99 Å", "Rh": "6 Sn (4 at 2.73 and 2 at 2.74 Å) and 3 Ca (1 at 3.06 and 2 at 3.35 Å)", "Cu": "6 Sn (4 at 2.74 and 2 at 2.75 Å) and 3 Ca (1 at 3.09 and 2 at 3.33 Å)", "Sn1": "2 Rh at 2.73 Å, 1 Cu at 2.75 Å, 4 Sn (1 at 3.01, 2 at 3.28 and 1 at 3.33 Å) and 5 Ca (2 at 3.21, 2 at 3.54 and 1 at 3.59 Å)", "Sn2": "2 Cu at 2.74 Å, 1 Rh at 2.74 Å, 4 Sn (1 at 3.04, 2 at 3.28 and 1 at 3.33 Å) and 5 Ca (2 at 3.21, 2 at 3.56 and 1 at 3.58 Å)"}, "lowest_mixture_of_other_formulas": [{"formula": "CaRhSn2", "space_group": "Cmcm", "share_of_atoms": 0.5, "formation_energy_eV_per_atom": -0.697, "structure_is_from": "the Materials Project"}, {"formula": "CaCu2Sn2", "space_group": "C2/m", "share_of_atoms": 0.312, "formation_energy_eV_per_atom": -0.338, "structure_is_from": "the Materials Project"}, {"formula": "CaSn2", "space_group": "R-3m", "share_of_atoms": 0.188, "formation_energy_eV_per_atom": -0.548, "structure_is_by_analogy": true}], "energy_above_that_mixture_meV_per_atom": 27}, "notes_on_the_results": {"notes": ["No lower state came from starting with parallel or opposed spins."]}, "run_times": {"relaxation_and_ground_state": ["The learned potential PET-MAD, first guess at the structure, which DFT may not use (8 atoms): 12 s on 4 vCPUs (AMD EPYC).", "r²SCAN single point, 5 runs (8 atoms): from 14 s (192 k-points, light settings) to 37 s (540 k-points) on 4 vCPUs (AMD EPYC), summing to 1.9 min.", "r²SCAN single point, 4 runs (16 atoms, 96 k-points, spin-polarised, light settings): 19 to 25 s each on 16 vCPUs (AMD EPYC), summing to 86 s.", "r²SCAN relaxation, 2 runs (8 atoms, 5 steps): 13 s (240 k-points) and 25 s (540 k-points) on 16 vCPUs (AMD EPYC).", "r²SCAN single point with band energies (8 atoms, 240 k-points, bands at 244 k-points): 21 s on 16 vCPUs (AMD EPYC).", "r²SCAN single point with density of states (8 atoms, 108 k-points, 864-point k-mesh for the density of states): 37 s on 4 vCPUs (AMD EPYC).", "r²SCAN+SOC single point with density of states (8 atoms, 108 k-points, 864-point k-mesh for the density of states): 37 s on 16 vCPUs (AMD EPYC).", "Together these used 60 vCPU-minutes."]}}